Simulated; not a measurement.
{"formula": "Li2CaGeO4", "space_group": "I-42m", "property": "effective masses", "method": {"name": "r²SCAN without spin–orbit coupling or phonons, as the bare bands' conductivity masses, averaged over each edge's carriers at 300 K", "program": "The DFT code and BoltzTraP2 26.3.1", "known_error": "In our tests against HSE06 with spin–orbit coupling, r²SCAN's mean masses were 8% off for the electrons of 12 semiconductors and 13% off for the holes of nine, which were mostly too light."}, "notes": ["A carrier's mass is the harmonic mean over directions.", "The distance to the next band is the least at one k-point, among the states within 0.1 eV of the edge.", "Coordinates of k are in the reciprocal axes of the conventional cell.", "The remaining notes are on the crystal's structure and ground state.", "The gap in r²SCAN is typically 20 to 30% too narrow, by our tests."], "values": {"electron_mass_mₑ": 0.49, "electron_masses_by_direction_mₑ": {"in the ab plane": 0.54, "along c": 0.42}, "electron_density_of_states_mass_mₑ": 0.49, "effective_density_of_conduction_states_at_300_K_per_cm3": 8.6e+18, "conduction_bottom_at": "Γ", "distance_to_the_next_conduction_band_eV": 1.84, "hole_mass_mₑ": 2.9, "hole_masses_by_direction_mₑ": {"in the ab plane": 2.8, "along c": 2.9}, "hole_density_of_states_mass_mₑ": 2.7, "effective_density_of_valence_states_at_300_K_per_cm3": 1.1e+20, "valence_top_at": "zone-boundary point k = (0, 0, 1)", "distance_to_the_next_valence_band_eV": 0.25}, "structure": {"cell": {"a": 5.124, "c": 6.583}, "sites": [["Li", "4d", 0, 0.5, 0.25], ["Ca", "2a", 0, 0, 0], ["Ge", "2b", 0, 0, 0.5], ["O", "8i", 0.2019, 0.2019, 0.3508]], "relaxed_in": "r²SCAN", "starting_structure": "a measured one from the Crystallography Open Database"}, "ground_state": {"method": "r²SCAN", "program": "dft", "energy_above_hull_meV_per_atom": 0, "magnetic_order": "none"}, "run_times": {"this_property": ["r²SCAN single point with band energies, 6 runs (8 atoms, 5×5×5 k-mesh): from 7 s (bands at 66 k-points) to 19 s (bands at 287 k-points) on 4 vCPUs (AMD EPYC), summing to 71 s.", "BoltzTraP2, band interpolation and Boltzmann transport (8 atoms, 4 bands, 395 irreducible k-points): 26 s on 4 vCPUs (Intel Xeon).", "Together these used 6.5 vCPU-minutes."]}}